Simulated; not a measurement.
{"fragment": "C", "formula": "C", "face": "HfSi(210)", "about": "Part of a network of reactions for the thermal atomic layer deposition of HfSi on itself. The slab was cut from the crystal at rev-vdW-DF2's lattice (a = 6.878, b = 3.778, c = 5.234 Å), and is 6.0 Å thick, with its lowest 42% of atoms held and Si outermost. In rev-vdW-DF2 it had the lowest surface energy of 39 endings of 9 low-index faces that aren't polar, each in its smallest cell, at chemical potentials midway between those of the film's equilibria with its two neighbouring solids. In rev-vdW-DF2's tests of this slab with Cl, CO and an adatom, a finer k-mesh than the energies' moved an energy of adsorption by up to 0.004 eV (0.2%), a wider cell (where the site was the same) by 0.009 eV (0.5%), and more held layers by 0.07 eV (4.1%), where the percentages are of those energies' mean size.", "method": "Plane-wave PAW DFT. rev-vdW-DF2 made the structures and vibrations, from starts that learned potentials proposed, and r²SCAN+rVV10, optB88-vdW and RPBE are single points on those structures. optB88-vdW is close kin to rev-vdW-DF2, so their agreement shows little, and RPBE has no dispersion, so it binds large fragments too weakly. A star marks what is adsorbed. Each fragment is alone in its cell on a clean face, where a film that grows is crowded and rough. Energies are electronic, with no zero-point energy unless they say so. The slab is Hf24Si24, with its lowest 20 atoms held, in a cell of 1.07 nm² by 20 Å, with a dipole correction. Its k-mesh is 2×2 shifted for structures and 3×3 for energies, which are extrapolated from a Gaussian smearing of 0.2 eV. Each energy had a search for lower electronic states. rev-vdW-DF2's also tested for a magnet, and the other methods have spin only where it found one. Free molecules and solids were relaxed in rev-vdW-DF2 too, in cells and meshes of their own, and each method has one cutoff for them and the slab. Atoms count as bonded within 1.22 times the sum of their covalent radii plus 0.1 Å, and hollows of different stacking aren't told apart. Wavenumbers are with the slab held still, so by the reduced mass the stretch of a bond to one of its atoms is too low, by up to about half where that atom is much the lighter.", "search": "The learned potential PET-MAD relaxed 32 starts, which were made by docking it at random sites. Another learned potential relaxed 48 more starts. DFT relaxed 4 of the proposed structures. Its state came from none of those searches' starts, but from a second search or a saddle's descent.", "known_errors": ["Against 9 binding energies of H, O and small molecules on Ru, Rh and Ir, derived from measurements, the mean absolute error was 0.33 eV (29% of the mean size) in rev-vdW-DF2, 0.49 (43%) in r²SCAN+rVV10, 0.33 (29%) in optB88-vdW and 0.29 (25%) in RPBE. In rev-vdW-DF2, all of them were too strong. RPBE's error is mostly that of NH₃ and two alkanes, which it binds too weakly or not at all. In rev-vdW-DF2, 7 differences between them of over 0.2 eV (0.61 on average) were 25% off, and 100% had the right sign. So rev-vdW-DF2 missed our pass mark (0.2 eV and 25%, with differences under 50% off and 85% right in sign). Trends between faces are barely tested. No measured case had a halogen, a precursor or a large ligand, or was on Mo or a compound.", "A random 75 early fragments were searched again, about three times as hard and from another seed. In rev-vdW-DF2 that found a state over 0.1 eV lower (3% of a mean formation energy) in 6 of them, by at most 0.8 eV. The larger ones among them had had about 50 to 65 starts on PET-MAD, where later ones have 112."], "formation_energy_eV": {"reaction": "CH4(g) → C* + 2 H2(g)", "rev-vdW-DF2": 2.07, "r²SCAN+rVV10": 2.37, "optB88-vdW": 2.0, "RPBE": 2.54, "range": "0.54 eV, 24% of their mean size (0.37 eV without RPBE)", "signs": "agree"}, "in_rev-vdW-DF2": {"bonded": "C to 4 Hf and 1 Si", "bonds_to_the_slab_Å": {"C1–Si(s)": [1.82], "C1–Hf(s)": [2.07, 2.34, 2.4, 2.5]}, "bader_charge_e": -2.12, "work_function_eV": {"clean": 4.4, "with_it": 4.35}, "d_band_centre_of_the_bonded_atoms_when_clean_eV": 1.41, "largest_move_of_a_slab_atom_Å": 0.99, "wavenumbers_cm-1": "295 399 852", "poses_and_their_eV_above_it_on_the_structures_mesh": [["C to 4 Hf and 1 Si", 0.0], ["C to 3 Hf and 2 Si", 0.24], ["C to 2 Hf and 1 Si", 0.34], ["C to 2 Hf and 1 Si", 0.46]], "structure_Å": "C1 0.00 0.00 -0.27; Hf(s) 0.66 -0.67 -2.59; Hf(s) -1.27 1.49 -0.93; Hf(s) -1.56 -1.74 -0.40; Hf(s) 1.97 1.36 -0.37; Si(s) 1.04 -1.18 0.64"}, "notes_on_the_results": {"doubts": ["It moves an atom of the slab by 0.99 Å, so it doesn't simply lie on the face as that was cut."]}, "run_times": ["a search for a fragment's poses with the learned potential PET-MAD (49 atoms): 40 s on 16 vCPUs (Intel Xeon).", "relaxations with a learned potential, and not DFT (49 atoms): 4 s on one shared H100.", "rev-vdW-DF2 relaxation of a slab, 5 runs (48 to 49 atoms): 19 to 69 s each on 16 vCPUs (AMD EPYC, Intel Xeon).", "rev-vdW-DF2 single point on a slab, with a search for lower electronic states, 3 runs (48 to 49 atoms): 19 to 487 s each on 16 vCPUs (AMD EPYC, Intel Xeon).", "r²SCAN+rVV10 single point on a slab, with a search for lower electronic states, 2 runs (48 to 49 atoms): 219 to 426 s each on 16 vCPUs (Intel Xeon).", "optB88-vdW single point on a slab, with a search for lower electronic states, 2 runs (48 to 49 atoms): 36 to 40 s each on 16 vCPUs (AMD EPYC, Intel Xeon).", "RPBE single point on a slab, with a search for lower electronic states, 2 runs (48 to 49 atoms): 28 to 43 s each on 16 vCPUs (AMD EPYC, Intel Xeon).", "rev-vdW-DF2 force constants of an adsorbate by finite differences in the DFT code (49 atoms): 208 s on 16 vCPUs (Intel Xeon)."]}